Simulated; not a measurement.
{"formula": "Rb3TiCl6", "space_group": "C2/c", "property": "magnetic ground state among collinear orders", "method": {"name": "r²SCAN+U+rVV10 (U = 1.4 eV on Ti)", "program": "dft", "known_error": "On oxides and halides with a U in our tests, it told rightly whether a magnet has a net moment or is an antiferromagnet in 158 of 184, missed measured ordered moments by 0.3 μB on average, and gave an order to 10 of 11 that really have none. Its competing phases and elements may have used any of our builds. Put on one zero, their energies agreed within 0.13 meV per atom in nine of ten, but about one magnetic run in fifty ended in another state."}, "notes": ["The moments are spins alone, and a site's is that within a sphere whose radius is about 0.4 of its atom's shortest bond.", "A label such as Ti1 counts that element's sites, in the structure's order.", "In our tests on five chlorides and bromides, the gap in r²SCAN with a U was up to 1.5 eV too narrow.", "A U can give moments to a compound with one d electron that really has none, as it does the metal SrVO₃, and VO₂, whose ions really pair."], "caution": "Some of these results are doubtful; see the notes after them.", "values": {"magnetic_order": "ferromagnetic", "kind_of_order_is_decided_in_this_method": false, "net_moment_μB_per_formula_unit": 1.0, "magnetisation_T": 0.04, "site_moments_μB": {"Ti1": 0.84, "Ti2": 0.83}, "list_of_orders": [{"order": "spins opposed in half of the Ti2–Ti2 pairs at 6.94 Å, half of the Ti1–Ti1 pairs at 7.21 Å and half of the Ti1–Ti2 pairs at 7.39 Å", "energy_meV_per_magnetic_atom": -0.1}, {"order": "parallel spins", "energy_meV_per_magnetic_atom": 0}, {"order": "spins opposed in all of the Ti2–Ti2 pairs at 6.94 Å, all of the Ti1–Ti1 pairs at 7.21 Å and all of the Ti1–Ti2 pairs at 7.39 Å", "energy_meV_per_magnetic_atom": 0.0}]}, "structure": {"cell": {"a": 25.073, "b": 7.639, "c": 12.23, "beta": 100.02}, "sites": [["Rb", "8f", 0.0508, 0.2541, 0.9311], ["Rb", "8f", 0.1543, 0.3173, 0.6463], ["Rb", "8f", 0.1616, 0.188, 0.2975], ["Ti", "4c", 0.25, 0.25, 0], ["Ti", "4e", 0, 0.215, 0.25], ["Cl", "8f", 0.0564, 0.2194, 0.429], ["Cl", "8f", 0.0555, 0.4449, 0.1823], ["Cl", "8f", 0.0565, 0.0211, 0.6905], ["Cl", "8f", 0.1743, 0.4434, 0.9215], ["Cl", "8f", 0.1815, 0.0444, 0.034], ["Cl", "8f", 0.2498, 0.1163, 0.8166]], "relaxed_in": "r²SCAN+U+rVV10 (U = 1.4 eV on Ti)", "starting_structure": "a calculated one from the Materials Cloud three-dimensional crystals database, as copied in the data set Massive Atomic Diversity"}, "ground_state": {"method": "r²SCAN+U+rVV10", "program": "dft", "energy_above_hull_meV_per_atom": 0}, "notes_on_the_results": {"notes": ["By their coarse meshes of k-points, the list's energies can be several meV off.", "The lowest orders that were compared lie within 1 meV per magnetic atom of each other, so in this method the crystal would order only below about 10 K, if at all, unless other pairs of spins couple more strongly.", "The magnetic order is undecided, since the lowest states are too close to rank with confidence. One of them has opposed spins and no net moment, and the values are for another.", "This is the lowest state found from 11 collinear starts. The list's distances and energies, per Ti, are from rougher runs with fewer k-points, on the structure relaxed from parallel spins. The differences below zero are too small for those runs to tell, and the lowest had no final run. The gap depends on the order: in r²SCAN+U+rVV10 and on the same k-points, another state, with opposed spins and no net moment, has a gap that is 0.08 eV wider. The list leaves out further states, from 0.0 up.", "The electrons with a U may settle in several states, and this is the lowest that a search found in this cell."]}}